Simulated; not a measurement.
{"formula": "ScRu2SiC", "space_group": "Cmcm", "property": "optical response and colour of a metal", "method": {"name": "r²SCAN", "program": "dft", "known_error": "In our tests on 21 metals, its reflectance near 633 nm missed the measured one by 4 percentage points in the median, but by 19 to 28 in copper, TiN and AuAl₂, and in an earlier test by 38 in VN."}, "notes": ["The spectrum is that of independent particles, without local fields or spin–orbit coupling. The free electrons' damping isn't calculated, but taken as 0.1 eV. The transitions between bands are smeared by 0.1 eV, and their lifetimes, which would smooth peaks and dips, are left out.", "A reflectance is a flat surface's at normal incidence, and the colour is that of its mirror reflection in daylight. They and ε are means over polarisations. The film is free-standing and has that mean ε, and the sunlight is AM1.5G. The sphere is far smaller than the wavelength, and a value for a range is a mean over photon energy.", "The lowest plasmon is taken as the first energy at which ε₁ rises through zero with an ε₂ under 2, or under 5 if that zero is sharp. The strongest peak of energy loss can lie far higher. Over 8 eV ε₁ often grazes zero, so the plasmon can be many eV wide, and another zero could have counted. Its energy hasn't been tested against measurement."], "caution": "The crystal's structure or ground state is in some doubt; see the notes after the results.", "structure": {"cell": {"a": 3.616, "b": 11.155, "c": 6.994}, "sites": [["Sc", "4c", 0, 0.4579, 0.25], ["Ru", "8f", 0, 0.1615, 0.0532], ["Si", "4c", 0, 0.7344, 0.25], ["C", "4a", 0, 0, 0]], "relaxed_in": "r²SCAN", "starting_structure": "a calculated one from the Alexandria database"}, "values": {"unscreened_plasma_energy_of_free_electrons_eV": 3.37, "least_unscreened_plasma_energy_over_polarisations_eV": 3.13, "polarisation_of_plasmon_and_onset": "along c", "lowest_plasmon_eV": 19.08, "interband_onset_eV": null, "reflectance_percent": {"450 nm": 46, "550 nm": 50, "633 nm": 53, "650 nm": 52}, "permittivity_at_633_nm": {"ε1": 3.0, "ε2": 22}, "interband_ε2": {"0.5 eV": 63, "0.75 eV": 36, "1 eV": 30, "1.25 eV": 21, "1.5 eV": 22, "2 eV": 21, "3 eV": 13, "5 eV": 11}, "colour_CIELAB": {"L*": 76, "a*": 1, "b*": 4, "C*": 4}, "sunlight_absorbed_by_an_opaque_piece_percent": 47, "daylight_through_a_10_nm_film_percent": 24, "width_of_hyperbolic_range_eV": 0.0, "absorption_of_a_small_sphere_in_water_um2_per_um3": {"400 to 700 nm": 14, "700 to 1350 nm": 5.9}, "mean_interband_ε2_from_800_to_2500_nm": 31}, "ground_state": {"method": "r²SCAN", "program": "dft", "energy_above_hull_meV_per_atom": 49, "magnetic_order": "none"}, "notes_on_the_results": {"notes": ["The free electrons' plasma energy is 3.37 eV (3.3 along a, 3.1 along b and 3.7 along c). The plasmon is given for light polarised along c, where the crystal conducts best. That polarisation's ε₁ first rises through zero at 1.29 eV, but with an ε₂ of 11 that is too damped to count as a plasmon. The lowest zero that is sharp, or has little loss, is the plasmon at 19.08 eV.", "For light polarised along c, the ε₂ of the transitions between bands is already over 1 at 0.3 eV, the lowest energy that is looked at, so no onset is given. A clear window, in which it stays under 1 just above the plasmon, is looked for only where the plasmon lies under 5 eV.", "At 633 nm, depending on the polarisation, it reflects 50% along a, 59% along b and 49% along c, a contrast of 9 points by the unrounded values.", "Between 0.5 and 5 eV, a small sphere of it in water absorbs with its most prominent peak at 1.27 eV, where its cross-section for each volume is 7.5 μm² per μm³ and ε is −1.2 + 11i for the polarisation that absorbs most. By 5 eV that cross-section has risen further, to 43. The sphere's plasmon needs ε₁ near −3.5 and a small ε₂.", "From 2.68 eV to 4.03 eV, ε₁ is negative for one polarisation and positive for another, and that is the widest of several such stretches. But to count as hyperbolic it has to be larger in size than ε₂ in both, and no such range is 0.05 eV wide. Within that stretch it comes nearest at 2.88 eV, where ε is 3.1 + 11i along a, −3.8 + 17i along b and 3.1 + 12i along c.", "The remaining notes are on the crystal's structure and ground state.", "Started from a learned potential's guess instead, DFT relaxes the crystal into another form, with space group Cmcm and 13.52 Å³ per atom, which is 17 meV per atom lower, and which the energy above the hull doesn't count."]}, "run_times": {"this_property": ["r²SCAN single point with independent-particle optics (10 atoms, 432 k-points, 216-point k-mesh for the optics, 127 bands, k·p interpolation between the k-points): 84 s on 4 vCPUs (Intel Xeon)."]}}